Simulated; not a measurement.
{"formula": "Sc0.125Y0.875AlO3", "space_group": "Pnma", "property": "random alloy", "of": {"alloy": "Sc1-xYxAlO3", "x": 0.875}, "method": {"name": "r²SCAN on a special quasirandom cell of 120 atoms, at 0 K and without the entropy of mixing; the gap is HSE06's without spin–orbit coupling, self-consistent on one k-point, plus what a dense mesh adds in the end members, and with degenerate band edges averaged", "program": "The DFT code, and icet 4.0 for the arrangement"}, "notes": ["In our tests two codes' mixing energies differed by up to 1.3 meV per atom, which here would be 0.06 eV in the interaction parameter.", "The cell holds only 3 Sc atoms, so it is a rough stand-in for a random alloy.", "The distances are means over each shared site's 8 nearest atoms.", "The formation energy is relative to hcp Sc (ferromagnetic in r²SCAN, unlike the real metal; the moments lower that metal by about 40 meV per Sc atom), hcp Y (ferromagnetic in r²SCAN, unlike the real metal; the moments lower that metal by about 40 meV per Y atom), fcc Al and O₂ molecules.", "Coordinates of k are in the reciprocal axes of the conventional cell."], "values": {"band_gap_eV": 6.65, "band_gap_with_spin_orbit_eV": 6.64, "gap_type": null, "bowing_at_this_x_eV": null, "end_members_gaps_in_this_structure_eV": {"ScAlO3": 6.57, "YAlO3": 7.36}, "mixing_energy_meV_per_atom": 7.9, "interaction_parameter_eV_per_shared_site": 0.359, "formation_energy_eV_per_atom": -3.622, "density_g_per_cm3": 5.22, "volume_Å3_per_atom": 10.08, "volume_above_vegards_law_percent": 0.2, "mean_nearest_neighbour_distances_Å": {"Sc–O": 2.33, "Y–O": 2.4}}, "structure": {"cell": {"a": 5.32, "b": 7.357, "c": 5.151}, "sites": [[{"Sc": 0.125, "Y": 0.875}, "4c", 0.0555, 0.25, 0.4867], ["Al", "4a", 0, 0, 0], ["O", "4c", 0.4754, 0.25, 0.5888], ["O", "8d", 0.2047, 0.5467, 0.7041]], "relaxed_in": "r²SCAN", "starting_structure": "one between the relaxed ScAlO3 and YAlO3, both begun in the structure of ScAlO3, which is a measured one from the Crystallography Open Database"}, "ground_state": {"method": "r²SCAN", "program": "dft", "energy_above_hull_meV_per_atom": 19}, "notes_on_the_results": {"notes": ["The conduction bottom has only 24% of its weight near k = (0, 0, 0.43). So the gap is neither direct nor indirect, and may be that of an impurity level within YAlO3's gap.", "The bowing has no value, since a band edge is unlike the end members'. Taken as they stand, the gaps would give 7.69 eV.", "That figure is of the gap from Γ to near k = (0, 0, 0.43), which is 6.57 eV in ScAlO3 and 7.62 in YAlO3.", "Among measured and predicted phases the hull is of YAlO3 (Pnma), Y3Al5O12 (Ia-3d) and Y3Sc2Al3O12 (Ia-3d), and lies 11 meV per atom below the end members in this structure, from which the mixing energy is taken.", "The structure is the supercell's average, in ScAlO3's symmetry, and the atoms lie up to 0.16 Å from its sites. A learned potential took the relaxation's first steps, and DFT finished it."], "on_the_method": {"known_error": "In our tests on 19 crystals other than halides to which it gave over 6 eV, HSE06 missed the measured gap, mostly an edge of absorption, by 0.65 eV on average, and was usually too narrow."}}, "run_times": {"this_property": ["r²SCAN single point, 2 runs (20 atoms): 8 s (216 k-points) and 9 s (72 k-points, spin-polarised) on 4 vCPUs (AMD EPYC).", "r²SCAN relaxation (20 atoms, 72 k-points, 5 steps): 8 s on 4 vCPUs (AMD EPYC 9R45).", "r²SCAN single point with band energies, 2 runs (20 atoms, 72 k-points): 10 s (bands at 30 k-points) and 27 s (bands at 91 k-points) on 4 vCPUs (Intel Xeon).", "The learned potential PET-MAD, first guess at the structure, which DFT may not use (20 atoms): 14 s on 4 vCPUs (Intel Xeon).", "r²SCAN single point, 5 runs (20 atoms): from 11 s (48 k-points) to 27 s (200 k-points) on 4 vCPUs (Intel Xeon), summing to 94 s.", "r²SCAN relaxation, 2 runs: 9 s (20 atoms, 54 k-points, 5 steps) and 45 s (120 atoms, 2×2×2 k-mesh, 4 steps) on 16 vCPUs (Intel Xeon).", "r²SCAN relaxation (20 atoms, 36 k-points, 5 steps): 18 s on 4 vCPUs (Intel Xeon).", "r²SCAN single point with band energies, 2 runs: 19 s (20 atoms, 54 k-points, bands at 80 k-points) and 24 s (120 atoms, 1 k-point, bands at 9 k-points) on 16 vCPUs (Intel Xeon).", "r²SCAN single point with band energies, 3 runs (20 atoms): from 9 s (6 k-points, bands at 9 k-points) to 14 s (54 k-points, bands at 12 k-points) on 4 vCPUs (Intel Xeon), summing to 33 s.", "The learned potential PET-MAD, relaxations of the shaken end members, with the choice of their supercell (120 atoms): 38 s on 4 vCPUs (Intel Xeon).", "HSE06 single point with band energies, 4 runs (20 atoms, bands at 9 k-points): from 19 s (36 k-points) to 44 s (24 k-points) on 16 vCPUs (Intel Xeon), summing to 1.8 min.", "icet and the learned potential PET-MAD, search for a special quasirandom structure, and its relaxation to start DFT from (120 atoms): 44 s on 4 vCPUs (Intel Xeon).", "r²SCAN+SOC single point with band energies, 2 runs (20 atoms, 6 k-points, bands at 9 k-points): 5 to 18 s each on 16 vCPUs (Intel Xeon).", "HSE06 single point with unfolded bands (120 atoms, 1 k-point, bands at 9 k-points): 30 min on 16 vCPUs (Intel Xeon).", "Together these used 9.3 vCPU-hours.", "Its runs, timed or not, include those on its pure end members."]}}